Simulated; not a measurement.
{"formula": "C20H18N4O12S2", "space_group": "P-1", "property": "orbital make-up of the electronic states", "method": {"name": "r²SCAN+rVV10, with Löwdin's projections of the states", "program": "our DFT code", "known_error": "In our tests on 61 crystals, our DFT code and VASP agreed within 0.05 eV on a centre and 1 point on a share nine times in ten, but another choice of orbitals often changes a share by 10 to 60% of itself, and typically moves a centre by 0.1 eV, or by 0.3 for an early metal's d and 0.7 for a metal's p."}, "notes": ["Our DFT code projects the states on free atoms' orbitals, made orthogonal by Löwdin's method, and our own script averages over energy, so counts and shares are approximate.", "A shell's centre is the mean energy of the middle 80% of its filled states, over all its element's atoms, and its marks are the means around their 10% and 90% points. Its count includes its share of the bonds, so a formally empty shell has one too.", "Energies are from the valence-band top, and states are counted down to −12 eV. A shell may have gaps between its marks, so its centre is a mean and needn't be a level. Weight in a distant band can pull a mark far out, and the centre too.", "The shares of the highest filled and the lowest empty state are means over any states that are degenerate with them. Those within 0.3 eV can differ, since a flatter band nearby can outweigh that state.", "The rest of the states lies in shells that aren't named, such as most elements' outer s, or in no orbital, as between the atoms.", "The remaining notes are on the crystal's structure and ground state.", "In a crystal of molecules, the gap in r²SCAN+rVV10 was typically 35 to 45% narrower than by G₀W₀ in our tests."], "caution": "Some of these results are doubtful; see the notes after them.", "values": {"filled_shells": {"C 2p": {"electrons_per_atom": 2.6, "centre_eV": -5.35, "lower_mark_eV": -10.3, "upper_mark_eV": -1.0}, "H 1s": {"electrons_per_atom": 0.6, "centre_eV": -7.26, "lower_mark_eV": -11.3, "upper_mark_eV": -4.0}, "O 2p": {"electrons_per_atom": 4.8, "centre_eV": -3.92, "lower_mark_eV": -8.3, "upper_mark_eV": -1.3}, "N 2p": {"electrons_per_atom": 3.5, "centre_eV": -6.86, "lower_mark_eV": -11.5, "upper_mark_eV": -3.0}, "S 3p": {"electrons_per_atom": 1.5, "centre_eV": -6.99, "lower_mark_eV": -10.6, "upper_mark_eV": -4.4}}, "shares_within_0.3_eV_of_the_valence_band_top_percent": {"C 2p": 68, "O 2p": 31, "the rest": 1}, "shares_within_0.3_eV_of_the_conduction_band_bottom_percent": {"N 2p": 50, "C 2p": 45, "O 2p": 1, "the rest": 4}, "shares_of_the_highest_filled_state_percent": {"C 2p": 72, "O 2p": 27, "the rest": 1}, "shares_of_the_lowest_empty_state_percent": {"N 2p": 51, "C 2p": 44, "the rest": 4}}, "structure": {"cell": {"a": 5.204, "b": 8.257, "c": 12.538, "alpha": 87.94, "beta": 90.51, "gamma": 87.08}, "sites": [["C", "2i", 0.0169, 0.4192, 0.0223], ["C", "2i", 0.0292, 0.8042, 0.8795], ["C", "2i", 0.1826, 0.1725, 0.0584], ["C", "2i", 0.2419, 0.1294, 0.5817], ["C", "2i", 0.3329, 0.6706, 0.6199], ["C", "2i", 0.3306, 0.6795, 0.4216], ["C", "2i", 0.3531, 0.1737, 0.6758], ["C", "2i", 0.3449, 0.179, 0.4837], ["C", "2i", 0.4399, 0.7239, 0.5179], ["C", "2i", 0.4318, 0.7309, 0.3257], ["H", "2i", 0.084, 0.528, 0.6808], ["H", "2i", 0.076, 0.0554, 0.5826], ["H", "2i", 0.1137, 0.8815, 0.8202], ["H", "2i", 0.165, 0.6059, 0.4242], ["H", "2i", 0.2813, 0.5951, 0.865], ["H", "2i", 0.3113, 0.0672, 0.0529], ["H", "2i", 0.2717, 0.1359, 0.7514], ["H", "2i", 0.3456, 0.3358, 0.9408], ["H", "2i", 0.3397, 0.175, 0.3343], ["O", "2i", 0.0598, 0.5935, 0.2302], ["O", "2i", 0.1457, 0.5702, 0.6112], ["O", "2i", 0.2354, 0.132, 0.3938], ["O", "2i", 0.231, 0.8348, 0.1445], ["O", "2i", 0.4128, 0.7156, 0.7067], ["O", "2i", 0.4785, 0.5793, 0.147], ["N", "2i", 0.1299, 0.6511, 0.9037], ["N", "2i", 0.2071, 0.3119, -0.0012], ["S", "2i", 0.2874, 0.6825, 0.2041]], "relaxed_in": "r²SCAN+rVV10", "starting_structure": "a measured one from the Crystallography Open Database"}, "ground_state": {"method": "r²SCAN+rVV10", "program": "our DFT code", "energy_above_hull_meV_per_atom": 194, "magnetic_order": "none"}, "notes_on_the_results": {"notes": ["What a shell has below the lowest energy that is counted, as in the 2s bands of N, O and F, is left out, so its count can be short. That limit may run through a band here, so the marks and centres of C 2p, H 1s, N 2p and S 3p may depend on it.", "The remaining notes are on the crystal's structure and ground state.", "Its volume ends 6% smaller than in the measured structure from which it began. The calculation leaves out thermal and zero-point expansion."]}, "run_times": {"this_property": ["Our DFT code, r²SCAN+rVV10 single point with density of states (56 atoms, 45 k-points, 385-point k-mesh for the density of states): 1.9 min on 16 vCPUs (AMD EPYC)."]}}